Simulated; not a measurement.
{"formula": "CoPO3F·3H2O", "space_group": "P-1", "property": "band gap", "method": {"name": "HSE06, without phonons or spin–orbit coupling", "program": "dft", "known_error": "In our tests on 44 magnetic insulators of 3d metals, HSE06 missed the measured gap, mostly an edge of absorption, by 0.7 eV on average, and was usually too wide."}, "notes": ["The least direct gap is taken within one spin.", "Excitations within a partly filled d shell can absorb light far below this gap.", "Coordinates of k are in the reciprocal axes of the conventional cell.", "The remaining notes are on the crystal's structure and ground state.", "r²SCAN+U+rVV10 can choose the wrong magnetic order, or give one to a crystal that really has none."], "values": {"band_gap_eV": 4.66, "gap_type": "between opposite spins", "valence_top_at": "zone-boundary point k = (−0.5, 0.5, 0.5)", "conduction_bottom_at": "zone-boundary point k = (−0.5, 0.5, 0.5)", "least_direct_gap_eV": 4.99, "least_direct_gap_at": "zone-boundary point k = (0, 0.5, 0)", "sizes_of_the_largest_moments_within_atomic_spheres_μB": {"Co": 2.67}}, "structure": {"cell": {"a": 4.742, "b": 5.565, "c": 10.159, "alpha": 96.27, "beta": 99.59, "gamma": 92.11}, "sites": [["Co", "1a", 0, 0, 0], ["Co", "1f", 0.5, 0, 0.5], ["H", "2i", 0.0082, 0.7567, 0.3978], ["H", "2i", 0.0299, 0.1952, 0.3833], ["H", "2i", 0.1425, 0.5378, 0.9018], ["H", "2i", 0.2335, 0.5535, 0.4208], ["H", "2i", 0.2548, 0.1773, 0.2864], ["H", "2i", 0.3623, 0.746, 0.8882], ["P", "2i", 0.4332, 0.173, 0.8068], ["O", "2i", 0.1606, 0.7109, 0.8909], ["O", "2i", 0.1922, 0.7195, 0.4517], ["O", "2i", 0.2212, 0.2335, 0.8992], ["O", "2i", 0.2313, 0.2292, 0.3802], ["O", "2i", 0.2959, 0.121, 0.6592], ["O", "2i", 0.3631, 0.02, 0.1511], ["F", "2i", 0.3756, 0.5859, 0.1836]], "relaxed_in": "r²SCAN+U+rVV10 (U = 2.3 eV on Co)", "starting_structure": "a calculated one from the Materials Project"}, "ground_state": {"method": "r²SCAN+U+rVV10", "program": "dft", "energy_above_hull_meV_per_atom": 3, "band_gap_eV": 3.54, "magnetic_order": "ferrimagnetic"}, "notes_on_the_results": {"notes": ["The valence top is in the spin of the negative moments, and the conduction bottom in the other.", "The remaining notes are on the crystal's structure and ground state.", "Its opposed Co moments are equal, as in an antiferromagnet, and it counts as ferrimagnetic only because no symmetry relates their sites."]}, "run_times": {"this_property": ["HSE06 single point with band energies (30 atoms, 24 k-points, bands at 6 k-points, spin-polarised): 1.9 min on 16 vCPUs (AMD EPYC)."]}}